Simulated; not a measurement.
{"material": "amorphous Lu₀.₈Si₀.₂O₁.₆ on GaAs", "family": "amorphous insulators on silicon, germanium and other cubic channels", "design": {"channel": "GaAs", "host": "Lu", "guest": "Si", "share": 0.2, "nitrogen": 0}, "what": "one periodic stack of amorphous Lu₀.₈Si₀.₂O₁.₆ and GaAs(001), with two interfaces", "formula": "Ga48Lu40As40O92Si10", "method": "A stack is periodic, with two abrupt interfaces on GaAs(001), and has no native oxide, interlayer, hydrogen or fixed charge. Both of the channel's faces end in Ga. The insulator has just enough extra anions to take the electrons of the faces' cut bonds. The insulator was melted and quenched between the faces by the learned potential PET-MAD, with every mass set to 25 u, under restraints that keep the channel whole, its back bonds free of anions, the anions apart and the film unpolarised. Then r²SCAN relaxed it for up to about eight steps at one k-point, with the channel's inner planes held, and lined up the two sides by the potentials at their atoms. The insulator's edges are medians over 6 cells of the glass alone, which PET-MAD quenched and r²SCAN relaxed. They are from PBE0 with 1/ε∞ of exact exchange, in one snapshot of PET-MAD's zero-point and 300 K vibrations. The channel's edges are HSE06's at r²SCAN's lattice, with the valence edge raised as spin–orbit coupling raises r²SCAN's. The code is our DFT code, but for the channel's lattice and spin–orbit shift and the glass's ε∞, which are VASP's.", "check_against_measurements": {"summary": "This method failed its check, against internal photoemission from one group on 12 channels and photoemission from seven groups on silicon. Between channels, a change in the insulator's conduction edge over the channel's valence edge was 0.68 eV off (root mean square), where 0.5 was allowed and predicting no change gives 0.70. A change of insulator was 0.69 eV off for electrons, against 0.64, and 0.87 for holes, against 0.92. Without silica, both were about twice as far off as predicting no change. Against internal photoemission, the conduction edges of insulators other than silica lay 0.5 eV too low on silicon, on average, and 0.5 eV too high on germanium. Barriers for holes were 0.7 eV too high on average, and Al₂O₃'s and HfO₂'s on silicon 0.9 to 2.3 eV too high. Nine of the alloy channels weren't compared, SiGe among them. The channel's gap, which the barrier for electrons subtracts, is unchecked, as are the density, the permittivity and the bonds.", "properties": {}}, "caveats": ["The potential feels no long-range field, and it sets where the ions near the interface end up, and so the interface's dipole. Melting eight pairs again in r²SCAN moved their mean barriers by up to 0.7 eV, and the standard errors leave that out.", "A stack has a gap if r²SCAN gives it over 0.3 eV at its one k-point. The others are averaged in, and the mean is unsound if they are the majority.", "By our own rule, a cell is partly crystallised if its cations' strongest Bragg peak is over half a perfect crystal's. Glassy ones have 0.15 to 0.4 of it, and some lie between.", "The hybrid's gaps of these glasses can miss those of real films by about 2 eV either way. Silica's is 9.9 eV against a measured 8.9 (Afanas'ev and Stesmans, 2000)."], "this_stack": {"electron_barrier_ev": 1.942, "hole_barrier_ev": 2.919, "r2scan_gap_at_one_k_point_ev": 1.406}, "mean_of_all_stacks": {"electron_barrier_ev": 2.01, "hole_barrier_ev": 2.85, "percent_with_a_gap": 100.0}, "partly_crystallised": false, "strongest_bragg_peak_of_the_cations": 0.183, "mean_atom_of_the_channel_faces": {"bonds_to_insulator_anions": 2.062, "bonds_to_insulator_cations": 0.062, "bonds_along_the_face": 0.0, "share_with_under_four_bonds": 0.0}, "largest_force_left_ev_angstrom": 0.109, "quench_ps": 14.4, "structure_from_learned_potential": {"lattice_angstrom": [[11.336, 0.0, 0.0], [0.0, 11.336, 0.0], [0.0, 0.0, 30.908]], "sites_fractional": [["Ga", 0.989, 0.988, 0.4612], ["Ga", 0.2733, 0.2697, 0.4626], ["Ga", 0.0312, 0.5123, 0.4582], ["Ga", 0.2198, 0.745, 0.4574], ["Ga", 0.5189, 0.0152, 0.4596], ["Ga", 0.7111, 0.252, 0.4731], ["Ga", 0.4617, 0.4958, 0.4609], ["Ga", 0.7863, 0.7652, 0.4639], ["As", 0.1354, 0.3724, 0.4134], ["As", 0.3815, 0.1296, 0.4144], ["As", 0.1218, 0.8842, 0.4105], ["As", 0.3613, 0.6304, 0.4129], ["As", 0.6197, 0.3837, 0.4174], ["As", 0.8695, 0.134, 0.4186], ["As", 0.6335, 0.8695, 0.4176], ["As", 0.8784, 0.619, 0.4151], ["Ga", 0.9985, 0.2455, 0.3692], ["Ga", 0.2552, 0.0059, 0.3671], ["Ga", 0.9982, 0.7494, 0.367], ["Ga", 0.2489, 0.5004, 0.3655], ["Ga", 0.5043, 0.2547, 0.368], ["Ga", 0.7547, 0.002, 0.3696], ["Ga", 0.5027, 0.7511, 0.3691], ["Ga", 0.7487, 0.4986, 0.3685], ["As", 0.125, 0.125, 0.3209], ["As", 0.375, 0.375, 0.3209], ["As", 0.125, 0.625, 0.3209], ["As", 0.375, 0.875, 0.3209], ["As", 0.625, 0.125, 0.3209], ["As", 0.875, 0.375, 0.3209], ["As", 0.625, 0.625, 0.3209], ["As", 0.875, 0.875, 0.3209], ["Ga", 0.0, 0.0, 0.2751], ["Ga", 0.25, 0.25, 0.2751], ["Ga", 0.0, 0.5, 0.2751], ["Ga", 0.25, 0.75, 0.2751], ["Ga", 0.5, 0.0, 0.2751], ["Ga", 0.75, 0.25, 0.2751], ["Ga", 0.5, 0.5, 0.2751], ["Ga", 0.75, 0.75, 0.2751], ["As", 0.125, 0.375, 0.2292], ["As", 0.375, 0.125, 0.2292], ["As", 0.125, 0.875, 0.2292], ["As", 0.375, 0.625, 0.2292], ["As", 0.625, 0.375, 0.2292], ["As", 0.875, 0.125, 0.2292], ["As", 0.625, 0.875, 0.2292], ["As", 0.875, 0.625, 0.2292], ["Ga", 0.0, 0.25, 0.1834], ["Ga", 0.25, 0.0, 0.1834], ["Ga", 0.0, 0.75, 0.1834], ["Ga", 0.25, 0.5, 0.1834], ["Ga", 0.5, 0.25, 0.1834], ["Ga", 0.75, 0.0, 0.1834], ["Ga", 0.5, 0.75, 0.1834], ["Ga", 0.75, 0.5, 0.1834], ["As", 0.125, 0.125, 0.1375], ["As", 0.375, 0.375, 0.1375], ["As", 0.125, 0.625, 0.1375], ["As", 0.375, 0.875, 0.1375], ["As", 0.625, 0.125, 0.1375], ["As", 0.875, 0.375, 0.1375], ["As", 0.625, 0.625, 0.1375], ["As", 0.875, 0.875, 0.1375], ["Ga", 0.9993, 0.0005, 0.0923], ["Ga", 0.248, 0.2499, 0.0912], ["Ga", 0.9945, 0.5068, 0.0878], ["Ga", 0.2532, 0.7459, 0.0895], ["Ga", 0.4962, 0.0013, 0.0971], ["Ga", 0.7504, 0.2533, 0.0957], ["Ga", 0.5003, 0.501, 0.0899], ["Ga", 0.7532, 0.7451, 0.0887], ["As", 0.1195, 0.3741, 0.0408], ["As", 0.3694, 0.1116, 0.0507], ["As", 0.1201, 0.873, 0.0464], ["As", 0.3784, 0.6187, 0.0381], ["As", 0.6366, 0.3743, 0.0482], ["As", 0.871, 0.1341, 0.0495], ["As", 0.6105, 0.8766, 0.0518], ["As", 0.8768, 0.6286, 0.0334], ["Ga", 0.9698, 0.2667, 0.9988], ["Ga", 0.2621, 0.9726, 0.0014], ["Ga", 0.0287, 0.7531, 0.9888], ["Ga", 0.2184, 0.5125, 0.9926], ["Ga", 0.5138, 0.2288, 0.0143], ["Ga", 0.7117, 0.0309, 0.0139], ["Ga", 0.4753, 0.7898, 0.9984], ["Ga", 0.7613, 0.4715, 0.9918], ["Si", 0.4977, 0.5833, 0.7296], ["Lu", 0.1245, 0.4264, 0.8008], ["O", 0.7603, 0.8159, 0.9055], ["O", 0.5565, 0.1523, 0.6672], ["Lu", 0.6538, 0.9742, 0.9243], ["Lu", 0.2015, 0.4202, 0.6232], ["O", 0.0801, 0.5342, 0.6599], ["O", 0.7465, 0.7989, 0.6588], ["O", 0.9975, 0.297, 0.7776], ["Lu", 0.3922, 0.8931, 0.7001], ["O", 0.4176, 0.0381, 0.7452], ["O", 0.3425, 0.4257, 0.5802], ["O", 0.0347, 0.7431, 0.7005], ["O", 0.9782, 0.2614, 0.6955], ["O", 0.2714, 0.939, 0.8183], ["O", 0.3448, 0.6891, 0.5816], ["Lu", 0.2122, 0.6331, 0.7038], ["Lu", 0.466, 0.7869, 0.538], ["Si", 0.6839, 0.924, 0.6669], ["O", 0.7539, 0.7035, 0.5181], ["O", 0.8292, 0.2243, 0.5158], ["O", 0.7201, 0.2679, 0.7268], ["O", 0.916, 0.8262, 0.5849], ["Lu", 0.2757, 0.712, 0.9221], ["Lu", 0.4195, 0.3775, 0.7871], ["O", 0.2264, 0.8258, 0.5106], ["Lu", 0.3004, 0.7471, 0.8], ["Si", 0.8426, 0.577, 0.8521], ["O", 0.5575, 0.5306, 0.6845], ["O", 0.6298, 0.3609, 0.5182], ["O", 0.3359, 0.8482, 0.9724], ["O", 0.3039, 0.042, 0.6637], ["O", 0.825, 0.4771, 0.5598], ["Lu", 0.1045, 0.9028, 0.8433], ["Lu", 0.6577, 0.5484, 0.5311], ["O", 0.4428, 0.6282, 0.9116], ["O", 0.0738, 0.3775, 0.876], ["O", 0.9056, 0.5193, 0.8097], ["O", 0.0031, 0.8647, 0.7806], ["O", 0.1049, 0.0548, 0.8878], ["O", 0.9075, 0.098, 0.7483], ["Lu", 0.4491, 0.5488, 0.6152], ["Lu", 0.4751, 0.4458, 0.9315], ["Si", 0.2672, 0.1334, 0.6245], ["Lu", 0.6288, 0.6721, 0.9139], ["O", 0.4898, 0.2128, 0.8062], ["O", 0.8965, 0.1261, 0.5832], ["O", 0.5702, 0.8163, 0.9517], ["O", 0.2904, 0.776, 0.6576], ["Lu", 0.9186, 0.4289, 0.6638], ["O", 0.1388, 0.8194, 0.5964], ["O", 0.0995, 0.6478, 0.4805], ["Lu", 0.7438, 0.3068, 0.5754], ["Lu", 0.6272, 0.7109, 0.7938], ["O", 0.6184, 0.1635, 0.5706], ["O", 0.9098, 0.7085, 0.8499], ["O", 0.1339, 0.1158, 0.7391], ["Lu", 0.5234, 0.0431, 0.6104], ["Si", 0.2803, 0.7982, 0.6058], ["O", 0.1472, 0.6456, 0.97], ["O", 0.3644, 0.5782, 0.7491], ["O", 0.6614, 0.0592, 0.7973], ["Lu", 0.3031, 0.1956, 0.7183], ["O", 0.8535, 0.5114, 0.7233], ["O", 0.4281, 0.9588, 0.5045], ["O", 0.0284, 0.8572, 0.9449], ["O", 0.5216, 0.3038, 0.8928], ["O", 0.701, 0.6125, 0.8494], ["Lu", 0.959, 0.6741, 0.7619], ["Lu", 0.9954, 0.6941, 0.6332], ["O", 0.0533, 0.0166, 0.5186], ["O", 0.2545, 0.0797, 0.955], ["O", 0.9167, 0.9366, 0.8604], ["O", 0.6203, 0.903, 0.5619], ["Lu", 0.741, 0.0501, 0.5423], ["O", 0.0188, 0.3729, 0.5893], ["O", 0.3739, 0.1542, 0.5891], ["Lu", 0.8862, 0.3258, 0.8942], ["O", 0.2493, 0.3302, 0.7649], ["O", 0.1578, 0.0933, 0.5936], ["O", 0.7802, 0.7456, 0.7513], ["O", 0.2593, 0.4659, 0.9316], ["O", 0.3158, 0.5213, 0.6623], ["O", 0.7781, 0.1268, 0.8991], ["O", 0.2831, 0.4261, 0.8469], ["Lu", 0.729, 0.6409, 0.6945], ["O", 0.574, 0.5241, 0.7701], ["O", 0.544, 0.903, 0.6596], ["Si", 0.0133, 0.1932, 0.7406], ["Lu", 0.0198, 0.2108, 0.536], ["Lu", 0.2569, 0.0127, 0.5313], ["Lu", 0.0016, 0.9863, 0.6052], ["Lu", 0.4475, 0.9985, 0.815], ["O", 0.2093, 0.1959, 0.5103], ["O", 0.5829, 0.1061, 0.9775], ["O", 0.3878, 0.3673, 0.4878], ["O", 0.7289, 0.849, 0.8248], ["O", 0.4252, 0.3085, 0.974], ["O", 0.8592, 0.5091, 0.8967], ["O", 0.6429, 0.1018, 0.4842], ["O", 0.3573, 0.9104, 0.5868], ["Si", 0.8291, 0.825, 0.8602], ["Lu", 0.4616, 0.3052, 0.5518], ["O", 0.7765, 0.3199, 0.8377], ["O", 0.7968, 0.973, 0.9699], ["O", 0.9756, 0.9976, 0.6709], ["O", 0.5018, 0.6129, 0.5015], ["O", 0.8392, 0.5952, 0.6406], ["Si", 0.2116, 0.3859, 0.8898], ["Lu", 0.5787, 0.1449, 0.7413], ["O", 0.4746, 0.8061, 0.8129], ["O", 0.6421, 0.5204, 0.9544], ["O", 0.4641, 0.3031, 0.7253], ["O", 0.7792, 0.3069, 0.6439], ["Lu", 0.7355, 0.7708, 0.5862], ["Lu", 0.0856, 0.9229, 0.7218], ["Lu", 0.8053, 0.9507, 0.7721], ["O", 0.1327, 0.5952, 0.7711], ["O", 0.8614, 0.3552, 0.9673], ["Lu", 0.6439, 0.1908, 0.8501], ["O", 0.9006, 0.8668, 0.4873], ["O", 0.0234, 0.6047, 0.5679], ["O", 0.202, 0.7459, 0.8619], ["O", 0.0072, 0.4221, 0.509], ["Lu", 0.4301, 0.1698, 0.9252], ["O", 0.517, 0.0485, 0.8823], ["O", 0.5895, 0.6534, 0.5833], ["Lu", 0.0433, 0.7738, 0.5307], ["Lu", 0.5977, 0.3328, 0.671], ["Si", 0.1572, 0.1408, 0.9236], ["O", 0.7323, 0.012, 0.6295], ["Lu", 0.8187, 0.3725, 0.7723], ["O", 0.0345, 0.1847, 0.9484], ["Lu", 0.9305, 0.0091, 0.9247], ["Si", 0.968, 0.4769, 0.5558], ["O", 0.2508, 0.8161, 0.7387], ["O", 0.2401, 0.2527, 0.6527], ["Lu", 0.8285, 0.1386, 0.6772], ["O", 0.7115, 0.9913, 0.7126], ["O", 0.5389, 0.7219, 0.727], ["O", 0.2452, 0.2461, 0.9045], ["O", 0.5712, 0.3942, 0.6034]]}, "structure_after_r2scan": {"lattice_angstrom": [[11.336, 0.0, 0.0], [0.0, 11.336, 0.0], [0.0, 0.0, 30.908]], "sites_fractional": [["Ga", 0.9863, 0.9868, 0.4606], ["Ga", 0.2771, 0.2697, 0.4605], ["Ga", 0.031, 0.5119, 0.4557], ["Ga", 0.2194, 0.7444, 0.4557], ["Ga", 0.5194, 0.0153, 0.4574], ["Ga", 0.7088, 0.2589, 0.4723], ["Ga", 0.4694, 0.4932, 0.4611], ["Ga", 0.7823, 0.7602, 0.4648], ["As", 0.1365, 0.3719, 0.4118], ["As", 0.3819, 0.1289, 0.4125], ["As", 0.1201, 0.8843, 0.4097], ["As", 0.3639, 0.6287, 0.4136], ["As", 0.6192, 0.3837, 0.4151], ["As", 0.869, 0.1343, 0.4181], ["As", 0.6344, 0.8682, 0.417], ["As", 0.8764, 0.6182, 0.4146], ["Ga", 0.998, 0.2442, 0.3691], ["Ga", 0.254, 0.0053, 0.3668], ["Ga", 0.9972, 0.7488, 0.3672], ["Ga", 0.2505, 0.5014, 0.3656], ["Ga", 0.5039, 0.2543, 0.3671], ["Ga", 0.756, 0.0021, 0.3699], ["Ga", 0.5024, 0.7504, 0.3695], ["Ga", 0.7482, 0.4989, 0.3678], ["As", 0.125, 0.125, 0.3209], ["As", 0.375, 0.375, 0.3209], ["As", 0.125, 0.625, 0.3209], ["As", 0.375, 0.875, 0.3209], ["As", 0.625, 0.125, 0.3209], ["As", 0.875, 0.375, 0.3209], ["As", 0.625, 0.625, 0.3209], ["As", 0.875, 0.875, 0.3209], ["Ga", 0.0, 0.0, 0.2751], ["Ga", 0.25, 0.25, 0.2751], ["Ga", 0.0, 0.5, 0.2751], ["Ga", 0.25, 0.75, 0.2751], ["Ga", 0.5, 0.0, 0.2751], ["Ga", 0.75, 0.25, 0.2751], ["Ga", 0.5, 0.5, 0.2751], ["Ga", 0.75, 0.75, 0.2751], ["As", 0.125, 0.375, 0.2292], ["As", 0.375, 0.125, 0.2292], ["As", 0.125, 0.875, 0.2292], ["As", 0.375, 0.625, 0.2292], ["As", 0.625, 0.375, 0.2292], ["As", 0.875, 0.125, 0.2292], ["As", 0.625, 0.875, 0.2292], ["As", 0.875, 0.625, 0.2292], ["Ga", 0.0, 0.25, 0.1834], ["Ga", 0.25, 0.0, 0.1834], ["Ga", 0.0, 0.75, 0.1834], ["Ga", 0.25, 0.5, 0.1834], ["Ga", 0.5, 0.25, 0.1834], ["Ga", 0.75, 0.0, 0.1834], ["Ga", 0.5, 0.75, 0.1834], ["Ga", 0.75, 0.5, 0.1834], ["As", 0.125, 0.125, 0.1375], ["As", 0.375, 0.375, 0.1375], ["As", 0.125, 0.625, 0.1375], ["As", 0.375, 0.875, 0.1375], ["As", 0.625, 0.125, 0.1375], ["As", 0.875, 0.375, 0.1375], ["As", 0.625, 0.625, 0.1375], ["As", 0.875, 0.875, 0.1375], ["Ga", 0.9999, 0.9997, 0.0915], ["Ga", 0.2481, 0.2493, 0.0908], ["Ga", 0.9943, 0.5076, 0.0873], ["Ga", 0.2513, 0.7472, 0.0887], ["Ga", 0.4964, 0.0005, 0.0965], ["Ga", 0.7511, 0.2529, 0.0955], ["Ga", 0.4998, 0.5008, 0.0896], ["Ga", 0.7535, 0.7449, 0.0883], ["As", 0.12, 0.3749, 0.0401], ["As", 0.3676, 0.1089, 0.0495], ["As", 0.1185, 0.8729, 0.0435], ["As", 0.3772, 0.6195, 0.0371], ["As", 0.6351, 0.3721, 0.0478], ["As", 0.872, 0.134, 0.0484], ["As", 0.611, 0.876, 0.0508], ["As", 0.8776, 0.6307, 0.0325], ["Ga", 0.97, 0.2687, 0.9982], ["Ga", 0.2639, 0.97, 0.9986], ["Ga", 0.0296, 0.7573, 0.9833], ["Ga", 0.2174, 0.5157, 0.9922], ["Ga", 0.5126, 0.2265, 0.0136], ["Ga", 0.7129, 0.03, 0.0129], ["Ga", 0.4752, 0.7888, 0.9973], ["Ga", 0.7615, 0.4713, 0.9933], ["Si", 0.4964, 0.5879, 0.7282], ["Lu", 0.1324, 0.43, 0.7988], ["O", 0.76, 0.8177, 0.9039], ["O", 0.5588, 0.1602, 0.6649], ["Lu", 0.6481, 0.9725, 0.9239], ["Lu", 0.2039, 0.42, 0.6215], ["O", 0.0799, 0.5377, 0.6572], ["O", 0.7556, 0.8017, 0.6587], ["O", 0.0048, 0.2997, 0.776], ["Lu", 0.3973, 0.8946, 0.6986], ["O", 0.4215, 0.0424, 0.7432], ["O", 0.3492, 0.4238, 0.5801], ["O", 0.034, 0.7472, 0.6991], ["O", 0.9876, 0.2653, 0.6938], ["O", 0.2594, 0.9405, 0.8167], ["O", 0.3428, 0.6869, 0.5784], ["Lu", 0.2113, 0.6386, 0.701], ["Lu", 0.47, 0.7844, 0.5367], ["Si", 0.6915, 0.9265, 0.6671], ["O", 0.7515, 0.6987, 0.519], ["O", 0.8335, 0.2235, 0.5118], ["O", 0.7263, 0.2731, 0.7252], ["O", 0.9168, 0.8278, 0.5825], ["Lu", 0.2837, 0.7011, 0.9203], ["Lu", 0.4264, 0.3769, 0.7871], ["O", 0.2232, 0.8262, 0.5081], ["Lu", 0.2945, 0.7497, 0.7966], ["Si", 0.8446, 0.5858, 0.8502], ["O", 0.5564, 0.5321, 0.6833], ["O", 0.6358, 0.3606, 0.5157], ["O", 0.337, 0.8455, 0.9694], ["O", 0.3157, 0.0427, 0.6602], ["O", 0.8325, 0.4699, 0.5576], ["Lu", 0.1005, 0.8959, 0.8473], ["Lu", 0.6589, 0.5422, 0.5385], ["O", 0.4528, 0.6231, 0.9078], ["O", 0.0767, 0.3868, 0.8749], ["O", 0.9079, 0.5239, 0.8088], ["O", 0.0055, 0.8659, 0.7804], ["O", 0.1028, 0.0598, 0.8857], ["O", 0.9215, 0.0973, 0.7451], ["Lu", 0.4495, 0.5526, 0.6149], ["Lu", 0.4792, 0.4433, 0.9315], ["Si", 0.2736, 0.1328, 0.6216], ["Lu", 0.6367, 0.6677, 0.9138], ["O", 0.4919, 0.2094, 0.8048], ["O", 0.8974, 0.1327, 0.5809], ["O", 0.5713, 0.8104, 0.9508], ["O", 0.2982, 0.7765, 0.6549], ["Lu", 0.9207, 0.4333, 0.665], ["O", 0.1403, 0.8195, 0.5945], ["O", 0.0971, 0.6487, 0.4771], ["Lu", 0.7571, 0.2985, 0.5748], ["Lu", 0.6243, 0.7189, 0.7921], ["O", 0.6232, 0.1646, 0.568], ["O", 0.9091, 0.7185, 0.8464], ["O", 0.145, 0.1219, 0.7362], ["Lu", 0.5294, 0.046, 0.6094], ["Si", 0.2823, 0.7979, 0.6033], ["O", 0.1463, 0.6462, 0.9675], ["O", 0.3621, 0.5905, 0.746], ["O", 0.6838, 0.0781, 0.7958], ["Lu", 0.3136, 0.1992, 0.7152], ["O", 0.8542, 0.5137, 0.7234], ["O", 0.4271, 0.9526, 0.5001], ["O", 0.0276, 0.8583, 0.9377], ["O", 0.5207, 0.303, 0.8915], ["O", 0.7031, 0.6173, 0.8466], ["Lu", 0.9598, 0.6798, 0.7616], ["Lu", 0.9913, 0.6977, 0.6322], ["O", 0.0507, 0.0146, 0.5177], ["O", 0.2539, 0.0793, 0.9525], ["O", 0.9117, 0.945, 0.8573], ["O", 0.623, 0.9092, 0.558], ["Lu", 0.7436, 0.0501, 0.5366], ["O", 0.0289, 0.3705, 0.5858], ["O", 0.3791, 0.154, 0.5856], ["Lu", 0.8933, 0.3421, 0.8948], ["O", 0.2571, 0.3362, 0.7622], ["O", 0.1638, 0.092, 0.591], ["O", 0.7807, 0.7486, 0.7508], ["O", 0.2624, 0.4715, 0.93], ["O", 0.3142, 0.5244, 0.6606], ["O", 0.7702, 0.1179, 0.8988], ["O", 0.2867, 0.4261, 0.8455], ["Lu", 0.7293, 0.6433, 0.6942], ["O", 0.5685, 0.53, 0.7698], ["O", 0.5518, 0.906, 0.6589], ["Si", 0.0239, 0.1975, 0.7387], ["Lu", 0.0239, 0.2135, 0.533], ["Lu", 0.2584, 0.0095, 0.5288], ["Lu", 0.0038, 0.9893, 0.6016], ["Lu", 0.432, 0.0047, 0.8139], ["O", 0.2068, 0.1904, 0.5053], ["O", 0.5796, 0.1035, 0.9758], ["O", 0.3939, 0.3622, 0.4862], ["O", 0.7231, 0.8566, 0.8235], ["O", 0.4249, 0.3074, 0.9733], ["O", 0.8627, 0.5233, 0.8959], ["O", 0.641, 0.1064, 0.4808], ["O", 0.3604, 0.9082, 0.5833], ["Si", 0.8248, 0.8327, 0.8584], ["Lu", 0.4699, 0.3056, 0.5511], ["O", 0.7825, 0.3237, 0.8391], ["O", 0.7963, 0.9703, 0.9689], ["O", 0.9843, 0.0011, 0.6674], ["O", 0.5093, 0.6056, 0.5022], ["O", 0.8375, 0.5946, 0.6395], ["Si", 0.2149, 0.3899, 0.8889], ["Lu", 0.5868, 0.1479, 0.7414], ["O", 0.4681, 0.8164, 0.8065], ["O", 0.6461, 0.5156, 0.9537], ["O", 0.4735, 0.3078, 0.7247], ["O", 0.7873, 0.3076, 0.643], ["Lu", 0.7339, 0.7808, 0.5858], ["Lu", 0.0865, 0.9288, 0.7219], ["Lu", 0.8133, 0.958, 0.7729], ["O", 0.1349, 0.6001, 0.7693], ["O", 0.8637, 0.3595, 0.9667], ["Lu", 0.6482, 0.1919, 0.8505], ["O", 0.895, 0.8665, 0.4857], ["O", 0.0251, 0.6046, 0.566], ["O", 0.2087, 0.7413, 0.8611], ["O", 0.0128, 0.4216, 0.5064], ["Lu", 0.4298, 0.1677, 0.925], ["O", 0.5135, 0.0478, 0.8803], ["O", 0.5852, 0.6671, 0.5847], ["Lu", 0.0431, 0.7728, 0.529], ["Lu", 0.6065, 0.3368, 0.6699], ["Si", 0.156, 0.1435, 0.9221], ["O", 0.7383, 0.013, 0.629], ["Lu", 0.8244, 0.3715, 0.7729], ["O", 0.0332, 0.1891, 0.9466], ["Lu", 0.9245, 0.0172, 0.9229], ["Si", 0.9747, 0.4752, 0.5538], ["O", 0.2493, 0.8231, 0.7353], ["O", 0.247, 0.2526, 0.6496], ["Lu", 0.8392, 0.1392, 0.6757], ["O", 0.7195, 0.9958, 0.7123], ["O", 0.5435, 0.7249, 0.7239], ["O", 0.2439, 0.2497, 0.9035], ["O", 0.5851, 0.4076, 0.5987]]}, "definitions": "The barrier for holes is the channel's valence edge less the insulator's, and that for electrons is the insulator's conduction edge less the channel's. By our own rule, the glass's valence edge passes over one filled level for every 20 anions, which in oxides usually puts it 0.2 to 0.7 eV under the highest, and with nitrogen can put it further. Its conduction edge passes over up to as many empty levels that are spread over fewer than ten atoms.", "run_times": ["r²SCAN and HSE06 on the channel's crystal in our DFT code (8 atoms): 46 s on 16 vCPUs (Intel Xeon).", "melt, quench and vibrations of the glass with PET-MAD, 6 runs (104 atoms): 1,004 to 2,505 s each on 4 vCPUs (AMD EPYC, Intel Xeon).", "r²SCAN relaxation of the glass in our DFT code, 6 runs (104 atoms): 158 to 762 s each on 16 vCPUs (AMD EPYC, Intel Xeon).", "levels of the glass in our DFT code, once with HSE06 and twice with dielectric-dependent PBE0, 6 runs (104 atoms): 435 to 1,070 s each on 16 vCPUs (AMD EPYC, Intel Xeon).", "melt and quench of the insulator on the channel with PET-MAD, 10 runs (230 atoms): 577 to 2,145 s each on 16 vCPUs (AMD EPYC, Intel Xeon).", "r²SCAN relaxation of the stack in our DFT code, 10 runs (230 atoms): 329 to 894 s each on 16 vCPUs (AMD EPYC, Intel Xeon)."]}